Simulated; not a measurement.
{"material": "amorphous SiO₂/largely crystalline HfO₂ with an oxide layer of Ca", "family": "dipole layers between amorphous silica and largely crystalline hafnia", "design": {"dopant": "Ca", "codopant": null, "share": 50}, "added_cations_1e14_per_cm2": {"Ca": 7.26}, "method": "Learned potentials made this structure. NEP89 quenched the two films, and PET-MAD relaxed them, and then, with every mass set to 25 u, melted the middle of the stack at 5000 K, held it at 3200 K for 4.5 ps, cooled it to 1400 K in 9 ps and then to 100 K, and relaxed it. r²SCAN at 500 eV (PAW, Γ point, dipole correction) then relaxed it for up to 12 steps, towards 0.12 eV/Å. Atoms tagged 0 stayed where the potentials put them, and those tagged 2 moved as one body. The undoped stacks' and crystalline oxides' values were calculated beforehand in the DFT code, with the same PAW files. A threshold shift is the vacuum step of a blank, which is the same stack with a layer of HfO₂, less this stack's.", "check_against_measurements": "This method missed its check: for six elements, differences between mean shifts were 0.32 V off, where 0.25 was allowed and predicting no change gives 0.44. That supports a large change's direction, and not its size. The other quantities are unchecked. No measured shift was compared for Ca.", "limits": "There is no silicon channel, gate metal or fixed charge, and the layer was put at the interface by hand. The potentials have no explicit long-range electrostatics. PET-MAD's energies favour large dipoles more than r²SCAN's do, so it probably exaggerates differences between layers. The slab's free faces can set its gap. The melt's height is fixed by an assumed volume for each oxide, which the added thickness mostly repeats.", "note": "This is one small glass. Its step scatters from glass to glass by 0.6 to 1.2 V, depending on the layer, so only the mean of many is a prediction. A state's shares are as the DFT code divides it among the atoms, and another division would give other shares.", "zero_of_the_shifts": "The blank only adds HfO₂ to HfO₂, which should shift nothing, yet its vacuum step lies 0.26 ± 0.05 V from that of the stack with no layer, for an unknown cause. So the zero of these shifts is unsure by about that much, and those from the blank were mostly more negative than the measured ones.", "threshold_shift_of_all_cells_V": {"mean": -0.842, "standard_error": 0.079, "cells": 128, "mean_from_the_stack_with_no_layer": -0.578}, "r2SCAN": {"vacuum_step_hafnia_less_silica_eV": 0.43, "slab_gap_eV": 3.724, "highest_filled_state_shares": {"O": 0.94, "Si": 0.0, "Hf": 0.04, "Ca": 0.02}, "lowest_empty_state_shares": {"O": 0.69, "Si": 0.26, "Hf": 0.01, "Ca": 0.04}, "threshold_shift_V": -1.314, "largest_force_left_eV_per_angstrom": 0.101, "dopants": {"Ca": {"effective_coordination_number": 4.78, "oxygen_bond_angstrom": 2.33, "share_of_its_oxygens_on_Si": 0.56, "share_of_its_oxygens_on_Hf": 0.52}}, "Si_O_Si_bridges": 42, "oxygens_on_one_Si": 12, "O_O_bonds": 0}, "structure_from_the_learned_potentials": {"cell_angstrom": [10.5, 10.5, 28.0], "elements": "O Si O O O O Si O O O Si O O Si O O Si Si Si O O Si O O O Si Si O Si O O O Si O O Si Si O O Si O Si O Si O O O O Si Si O O Si O O Si O O Si O O O O O O O Si O O O Si O O O Hf O O O O O Hf O O Hf O O Hf O O O Hf O O O Hf O O O Hf O Hf O O O O O O O O O O O Hf O O Hf Hf Hf O O Hf O O Hf Hf Hf Hf Hf Hf Hf O O O Hf Hf Hf O O O O O O Hf O Ca O O Ca Ca Ca O O Ca Ca O Ca O O Ca O", "tags": "0100100010110011011101001011001101001001100010000001001000010111011011111122122211121122122121122121112221121222221121222221212221111111211112121111111111111111", "positions_angstrom": [[7.891, 5.193, 6.211], [9.3, 1.718, 10.234], [6.822, 0.282, 7.941], [1.609, 0.13, 7.891], [1.928, 1.594, 10.158], [0.536, 1.276, 5.77], [8.693, 3.921, 6.875], [8.406, 7.182, 7.912], [10.342, 10.226, 15.336], [0.491, 7.145, 7.804], [9.05, 4.583, 10.051], [7.758, 1.924, 9.754], [2.058, 3.404, 5.261], [9.74, 7.282, 8.851], [9.833, 6.055, 9.943], [7.233, 9.245, 9.87], [4.563, 2.6, 8.15], [1.284, 9.434, 15.263], [3.238, 2.124, 11.004], [7.794, 4.8, 11.011], [5.439, 8.671, 7.644], [8.619, 9.336, 10.753], [3.94, 5.146, 5.122], [1.858, 6.798, 5.532], [4.791, 6.944, 9.79], [4.308, 0.776, 5.821], [2.252, 5.041, 11.448], [3.982, 1.234, 12.08], [6.03, 9.64, 8.794], [7.02, 7.79, 5.738], [6.556, 8.338, 14.33], [9.565, 6.523, 14.067], [7.302, 1.797, 8.207], [9.769, 8.623, 9.761], [4.41, 7.724, 5.376], [0.564, 7.515, 6.208], [4.396, 6.858, 12.83], [9.622, 7.086, 5.58], [4.414, 2.258, 5.072], [4.19, 8.375, 10.401], [9.174, 0.369, 11.122], [1.221, 1.483, 8.694], [6.127, 2.892, 8.247], [3.434, 6.524, 5.858], [0.797, 5.151, 12.02], [3.928, 3.719, 7.195], [5.436, 10.142, 5.464], [4.317, 1.161, 7.412], [8.194, 6.815, 6.332], [3.628, 3.622, 5.606], [8.135, 2.38, 6.923], [2.748, 10.204, 15.357], [0.884, 2.815, 6.19], [3.536, 6.479, 7.468], [10.13, 1.33, 8.911], [1.424, 10.497, 6.269], [8.848, 4.271, 8.436], [2.868, 0.084, 5.533], [5.616, 8.594, 6.027], [9.798, 3.205, 10.663], [0.703, 9.109, 5.951], [2.972, 6.216, 12.375], [3.023, 3.612, 11.717], [4.766, 9.776, 9.813], [10.112, 3.799, 6.102], [4.222, 2.595, 9.738], [3.319, 6.607, 9.073], [1.507, 2.741, 7.706], [2.57, 5.386, 9.841], [8.648, 8.547, 12.125], [5.662, 7.467, 15.324], [2.707, 8.035, 9.741], [2.899, 4.832, 15.444], [8.221, 1.102, 17.145], [10.011, 0.722, 21.398], [8.263, 10.106, 21.112], [1.209, 0.972, 17.424], [6.511, 9.784, 22.923], [8.262, 7.382, 20.919], [8.259, 2.133, 20.912], [6.585, 5.029, 17.504], [8.133, 6.324, 17.349], [8.293, 9.036, 17.062], [4.76, 8.636, 22.5], [10.05, 6.36, 19.287], [1.217, 8.343, 14.097], [1.26, 8.638, 22.504], [1.259, 4.86, 21.114], [5.524, 3.24, 16.502], [4.76, 10.107, 21.109], [8.26, 3.384, 22.498], [4.705, 0.67, 17.425], [8.261, 4.857, 21.112], [4.691, 5.833, 17.521], [8.293, 7.651, 18.788], [3.012, 2.091, 22.868], [3.015, 7.342, 22.876], [3.238, 3.435, 18.71], [6.51, 5.971, 21.403], [2.992, 0.985, 19.286], [7.057, 2.367, 15.604], [9.894, 0.962, 19.211], [4.758, 4.859, 21.113], [6.507, 7.343, 22.871], [6.509, 2.092, 22.866], [9.912, 3.465, 19.087], [1.204, 3.692, 17.267], [4.756, 7.384, 20.916], [10.07, 8.823, 18.874], [4.758, 2.133, 20.912], [10.007, 2.09, 22.871], [1.26, 10.108, 21.111], [3.01, 0.722, 21.397], [1.257, 7.386, 20.922], [1.227, 8.956, 16.916], [8.276, 2.402, 18.807], [8.262, 8.636, 22.502], [2.764, 4.97, 17.385], [3.009, 9.784, 22.924], [1.257, 2.135, 20.914], [4.759, 3.384, 22.498], [10.012, 9.782, 22.927], [10.008, 7.34, 22.88], [1.233, 7.554, 18.744], [10.01, 5.974, 21.406], [1.206, 2.45, 18.797], [1.258, 3.386, 22.5], [6.512, 0.72, 21.396], [3.009, 5.974, 21.405], [9.955, 10.286, 17.463], [1.285, 6.365, 17.12], [2.897, 6.258, 19.267], [6.585, 0.92, 19.178], [6.569, 10.151, 17.398], [4.786, 7.439, 18.77], [4.83, 2.233, 18.793], [6.509, 4.532, 22.926], [6.517, 6.222, 19.283], [6.45, 8.736, 18.91], [6.475, 3.508, 18.952], [6.345, 0.517, 15.395], [10.01, 4.531, 22.928], [2.881, 10.338, 17.525], [3.008, 4.532, 22.928], [9.932, 4.992, 17.443], [5.302, 8.34, 16.682], [3.131, 8.715, 18.667], [8.763, 8.638, 14.509], [1.284, 6.136, 14.631], [7.711, 5.555, 13.488], [6.796, 3.297, 13.866], [4.248, 7.277, 14.407], [4.775, 4.37, 14.594], [4.668, 10.219, 13.898], [4.45, 8.321, 12.015], [5.985, 3.695, 11.417], [6.271, 5.942, 15.475], [5.474, 5.681, 12.641], [0.023, 7.266, 12.138], [8.115, 3.64, 16.893]]}, "structure_after_r2SCAN": {"cell_angstrom": [10.5, 10.5, 28.0], "elements": "O Si O O O O Si O O O Si O O Si O O Si Si Si O O Si O O O Si Si O Si O O O Si O O Si Si O O Si O Si O Si O O O O Si Si O O Si O O Si O O Si O O O O O O O Si O O O Si O O O Hf O O O O O Hf O O Hf O O Hf O O O Hf O O O Hf O O O Hf O Hf O O O O O O O O O O O Hf O O Hf Hf Hf O O Hf O O Hf Hf Hf Hf Hf Hf Hf O O O Hf Hf Hf O O O O O O Hf O Ca O O Ca Ca Ca O O Ca Ca O Ca O O Ca O", "tags": "0100100010110011011101001011001101001001100010000001001000010111011011111122122211121122122121122121112221121222221121222221212221111111211112121111111111111111", "positions_angstrom": [[7.891, 5.193, 6.211], [9.297, 1.7, 10.22], [6.822, 0.282, 7.941], [1.609, 0.13, 7.891], [1.9, 1.582, 10.156], [0.536, 1.276, 5.77], [8.693, 3.921, 6.875], [8.406, 7.182, 7.912], [10.113, 10.166, 14.916], [0.491, 7.145, 7.804], [9.07, 4.575, 10.05], [7.751, 1.923, 9.75], [2.058, 3.404, 5.261], [9.74, 7.282, 8.851], [9.836, 6.052, 9.904], [7.208, 9.246, 9.855], [4.563, 2.6, 8.15], [1.058, 9.386, 14.868], [3.198, 2.153, 10.982], [7.785, 4.809, 10.946], [5.439, 8.671, 7.644], [8.595, 9.334, 10.72], [3.94, 5.146, 5.122], [1.858, 6.798, 5.532], [4.703, 6.967, 9.744], [4.308, 0.776, 5.821], [2.111, 5.017, 11.318], [3.974, 1.281, 12.032], [6.03, 9.64, 8.794], [7.02, 7.79, 5.738], [6.371, 8.07, 13.969], [9.395, 6.421, 13.9], [7.302, 1.797, 8.207], [9.755, 8.636, 9.729], [4.41, 7.724, 5.376], [0.564, 7.515, 6.208], [4.208, 6.82, 12.625], [9.622, 7.086, 5.58], [4.414, 2.258, 5.072], [4.087, 8.408, 10.3], [9.166, 0.351, 11.095], [1.221, 1.483, 8.694], [6.127, 2.892, 8.247], [3.434, 6.524, 5.858], [0.652, 5.063, 11.885], [3.928, 3.719, 7.195], [5.436, 10.142, 5.464], [4.317, 1.161, 7.412], [8.194, 6.815, 6.332], [3.628, 3.622, 5.606], [8.135, 2.38, 6.923], [2.507, 10.17, 14.955], [0.884, 2.815, 6.19], [3.536, 6.479, 7.468], [10.121, 1.328, 8.885], [1.424, 10.497, 6.269], [8.848, 4.271, 8.436], [2.868, 0.084, 5.533], [5.616, 8.594, 6.027], [9.793, 3.18, 10.64], [0.703, 9.109, 5.951], [2.758, 6.278, 12.138], [2.92, 3.626, 11.658], [4.729, 9.799, 9.759], [10.112, 3.799, 6.102], [4.184, 2.61, 9.713], [3.239, 6.6, 9.042], [1.507, 2.741, 7.706], [2.46, 5.348, 9.711], [8.551, 8.498, 12.042], [5.436, 7.308, 15.021], [2.62, 8.055, 9.618], [2.719, 4.73, 15.071], [8.006, 1.043, 16.73], [9.762, 0.671, 20.948], [8.014, 10.055, 20.661], [0.965, 0.923, 16.983], [6.262, 9.733, 22.473], [8.013, 7.331, 20.469], [8.009, 2.082, 20.462], [6.343, 4.954, 17.115], [7.871, 6.277, 16.906], [8.064, 8.978, 16.671], [4.511, 8.585, 22.05], [9.802, 6.304, 18.819], [1.054, 8.27, 13.732], [1.01, 8.587, 22.054], [1.01, 4.808, 20.664], [5.305, 3.066, 16.112], [4.511, 10.056, 20.659], [8.01, 3.332, 22.048], [4.468, 0.56, 16.97], [8.012, 4.806, 20.662], [4.455, 5.768, 17.123], [8.064, 7.588, 18.362], [2.762, 2.04, 22.417], [2.766, 7.291, 22.426], [3.006, 3.358, 18.274], [6.261, 5.92, 20.953], [2.75, 0.926, 18.832], [6.878, 2.265, 15.215], [9.663, 0.927, 18.775], [4.509, 4.808, 20.662], [6.258, 7.292, 22.421], [6.26, 2.04, 22.416], [9.67, 3.433, 18.634], [0.961, 3.64, 16.83], [4.507, 7.332, 20.466], [9.844, 8.782, 18.454], [4.509, 2.082, 20.462], [9.757, 2.039, 22.42], [1.01, 10.057, 20.661], [2.76, 0.671, 20.947], [1.008, 7.334, 20.471], [0.988, 8.9, 16.502], [8.049, 2.367, 18.388], [8.012, 8.584, 22.052], [2.531, 4.906, 17.005], [2.76, 9.733, 22.474], [1.007, 2.084, 20.464], [4.51, 3.332, 22.048], [9.763, 9.731, 22.477], [9.758, 7.289, 22.43], [0.986, 7.492, 18.31], [9.76, 5.922, 20.956], [0.957, 2.397, 18.355], [1.009, 3.335, 22.05], [6.263, 0.669, 20.946], [2.76, 5.923, 20.954], [9.728, 10.247, 17.057], [1.065, 6.307, 16.685], [2.642, 6.192, 18.826], [6.338, 0.868, 18.73], [6.34, 10.086, 17.024], [4.551, 7.383, 18.355], [4.599, 2.161, 18.333], [6.26, 4.481, 22.475], [6.286, 6.166, 18.844], [6.22, 8.683, 18.522], [6.229, 3.441, 18.545], [6.203, 0.396, 14.984], [9.76, 4.48, 22.478], [2.635, 10.276, 17.12], [2.759, 4.481, 22.477], [9.683, 4.948, 16.949], [5.118, 8.261, 16.316], [2.895, 8.644, 18.23], [8.531, 8.512, 14.349], [1.122, 6.043, 14.343], [7.484, 5.601, 13.279], [6.64, 3.214, 13.482], [3.989, 7.199, 14.192], [4.512, 4.145, 14.195], [4.486, 10.115, 13.698], [4.282, 8.342, 11.904], [6.041, 3.549, 11.291], [5.992, 5.763, 15.125], [5.239, 5.619, 12.368], [-0.104, 7.221, 12.031], [7.876, 3.58, 16.471]]}, "run_times": ["melt and quench of 2 cells with the learned potential PET-MAD, 64 runs (160 atoms): 2,224 to 5,007 s each on 4 vCPUs (AMD EPYC, Intel Xeon).", "r²SCAN relaxation, 128 runs (160 atoms): 94 to 841 s each on 16 vCPUs (AMD EPYC, Intel Xeon).", "HSE06 single point, 4 runs (160 atoms): 440 to 697 s each on 16 vCPUs (AMD EPYC, Intel Xeon)."]}